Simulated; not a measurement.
{"formula": "CrPt4Cu3", "space_group": "I4/mmm", "property": "magnetic ground state among collinear orders", "method": {"name": "r²SCAN", "program": "dft", "known_error": "On metals of V to Ni other than oxides and halides in our tests, it told rightly whether a magnet has a net moment or is an antiferromagnet in 82 of 96, made strong magnets' net moments 14% too large on average, and gave moments to 13 of 22 that have no magnetic order. Its competing phases and elements may have used any of our builds. Put on one zero, their energies agreed within 0.13 meV per atom in nine of ten, but about one magnetic run in fifty ended in another state."}, "notes": ["The moments are spins alone, and a site's is that within a sphere whose radius is about 0.4 of its atom's shortest bond.", "A label such as Cu1 counts that element's sites, in the structure's order.", "The values with spin–orbit coupling rest on a further run, with no atom moved and the spins started along c. All the others leave it out.", "The polarisation is averaged over about 0.1 eV.", "Moments that are too large can reverse the polarisation's sign, as they do in iron.", "r²SCAN puts the magnetic metals Cr, Fe and Co too low in energy beside many of their compounds, so one that has been made can seem unstable, most of all where that element is among its competing phases.", "In our tests r²SCAN made most magnetic metals' net moments too large, a few by over half. A weak moment can be several times too large, and even a large one may not be real."], "caution": "Some of these results are doubtful; see the notes after them.", "structure": {"cell": {"a": 3.896, "c": 14.428}, "sites": [["Cr", "2a", 0, 0, 0], ["Pt", "8g", 0, 0.5, 0.1251], ["Cu", "2b", 0, 0, 0.5], ["Cu", "4e", 0, 0, 0.2506]], "relaxed_in": "r²SCAN", "starting_structure": "a calculated one from the Alexandria database"}, "values": {"magnetic_order": "ferromagnetic", "kind_of_order_is_decided_in_this_method": true, "net_moment_μB_per_formula_unit": 3.15, "magnetisation_T": 0.34, "site_moments_μB": {"Cr": 2.93, "Cu1": 0.07}, "spin_polarisation_at_fermi_level_percent": 17, "with_spin_orbit": {"sizes_of_spin_moments_μB": {"Cr": 2.9}, "net_spin_moment_μB_per_formula_unit": 3.14}, "without_it_on_the_same_k_points": {"sizes_of_spin_moments_μB": {"Cr": 2.93}, "net_spin_moment_μB_per_formula_unit": 3.19}, "list_of_orders": [{"order": "parallel spins", "energy_meV_per_magnetic_atom": 0}, {"order": "spins opposed in none of the Cr–Cr pairs at 3.90 Å and half at 7.72 Å", "energy_meV_per_magnetic_atom": 34}, {"order": "spins opposed in all of the Cr–Cr pairs at 3.90 Å and half at 7.72 Å", "energy_meV_per_magnetic_atom": 48}, {"order": "spins opposed in none of the Cr–Cr pairs at 3.90 Å and all at 7.72 Å", "energy_meV_per_magnetic_atom": 58}]}, "ground_state": {"method": "r²SCAN", "program": "dft", "energy_above_hull_meV_per_atom": 9}, "notes_on_the_results": {"notes": ["By their coarse meshes of k-points, the list's energies can be several meV off.", "This is the lowest state found from six collinear starts. The list's distances and energies, per Cr, are from rougher runs with fewer k-points, on the structure relaxed from parallel spins. With the two compared states relaxed and with the full k-points, the best other state of short period (spins opposed in all of the pairs at 3.90 Å and half at 7.72 Å) lies 45 meV per Cr higher. An order that turns over less often, as with two layers up and two down, or unevenly, as with one spin in four, lies closer to parallel spins, at +34 meV per Cr in the rougher runs, but isn't counted as the best other state. The list leaves out further states, from +67 up."]}}